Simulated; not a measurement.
{"formula": "La3IrPd2Sn3", "space_group": "P-62m", "property": "relaxed structure and formation energy", "method": {"name": "r²SCAN", "program": "dft", "known_error": "On alloys and other crystals with few anions or none in our tests, it missed measured formation enthalpies by 0.05 eV per atom and volumes by 1.5% on average. Its competing phases and elements may have used any of our builds. Put on one zero, their energies agreed within 0.13 meV per atom in nine of ten, but about one magnetic run in fifty ended in another state."}, "notes": ["A learned potential took the relaxation's first steps, and DFT finished it. No distortion of lower symmetry was looked for, except any that an order of spins or orbitals brings, so the crystal may be unstable against one.", "The values with spin–orbit coupling rest on a further run, with no atom moved. All the others leave it out.", "The hull is built from a list of measured and predicted phases of these elements, in the same method. Most of those were relaxed by a learned potential and then loosely by DFT, which in a few left the potential's cell as it was.", "In our tests the cohesive energies of 22 transition metals missed by 0.4 eV per atom on average, and a compound carries its elements' errors in proportion.", "The states at the Fermi level are averaged over about 0.1 eV.", "The formation energy is relative to double hcp La, fcc Ir, fcc Pd (ferromagnetic in r²SCAN, unlike the real metal; the moments lower that metal by about 10 meV per Pd atom) and grey Sn.", "Our list of phases has no other structure of this formula, so none was compared.", "r²SCAN puts grey tin, the reference for Sn, about 0.1 eV per atom too far below white tin, the metal (against the real difference in Mehl et al., arXiv:2010.07168). So a metal's formation energy can be about 0.1 eV too high for each Sn atom, as our fit to measured intermetallics also finds, with a wide scatter. That changes its energy above the hull only where elemental Sn is a competing phase."], "structure": {"cell": {"a": 7.672, "c": 4.19}, "sites": [["La", "3f", 0.4106, 0, 0], ["Ir", "1a", 0, 0, 0], ["Pd", "2d", "1/3", "2/3", 0.5], ["Sn", "3g", 0.7558, 0, 0.5]], "relaxed_in": "r²SCAN", "before_relaxation": {"source": "a calculated one from the Open Quantum Materials Database", "space_group": "P-62m", "cell": {"a": 7.672, "c": 4.214}, "sites": [["La", "3f", 0.412, 0, 0], ["Ir", "1a", 0, 0, 0], ["Pd", "2d", "1/3", "2/3", 0.5], ["Sn", "3g", 0.7548, 0, 0.5]]}}, "values": {"formation_energy_eV_per_atom": -0.972, "energy_above_hull_meV_per_atom": 0, "cohesive_energy_eV_per_atom": 5.07, "band_gap_eV": 0.0, "states_at_fermi_level_per_eV_per_atom": 0.34, "unenhanced_sommerfeld_coefficient_mJ_per_K2_per_mol_of_atoms": 0.81, "density_g_per_cm3": 9.16, "volume_Å3_per_atom": 23.73, "magnetic_order": "none", "formation_energy_with_spin_orbit_eV_per_atom": -0.969, "band_gap_with_spin_orbit_eV": 0.0, "states_at_fermi_level_with_spin_orbit_per_eV_per_atom": 0.35, "dimensions_of_bonding": 3, "is_polar": false, "nearest_neighbours_Å": {"Ir–Sn": 2.81, "Pd–Sn": 2.96, "La–Pd": 3.12}, "neighbours": {"La": "4 Pd at 3.12 Å, 1 Ir at 3.15 Å, 6 Sn (2 at 3.38 and 4 at 3.45 Å) and 4 La at 4.02 Å", "Ir": "6 Sn at 2.81 Å and 3 La at 3.15 Å", "Pd": "3 Sn at 2.96 Å and 6 La at 3.12 Å", "Sn": "2 Ir at 2.81 Å, 2 Pd at 2.96 Å, 2 Sn at 3.24 Å and 6 La (2 at 3.38 and 4 at 3.45 Å)"}, "lowest_mixture_of_other_formulas": [{"formula": "LaPdSn", "space_group": "P-62m", "share_of_atoms": 0.667, "formation_energy_eV_per_atom": -0.985, "structure_is_from": "the Materials Project"}, {"formula": "LaIrSn", "space_group": "P-62m", "share_of_atoms": 0.333, "formation_energy_eV_per_atom": -0.883, "structure_is_from": "the Materials Project"}], "energy_above_that_mixture_meV_per_atom": -21}, "notes_on_the_results": {"notes": ["The relaxed crystal is itself among the listed phases, one from OQMD.", "No lower state came from starting with parallel spins."]}, "run_times": {"relaxation_and_ground_state": ["The learned potential PET-MAD, first guess at the structure, which DFT may not use (9 atoms): 12 s on 4 vCPUs (AMD EPYC).", "r²SCAN single point, 5 runs (9 atoms): from 10 s (225 k-points, light settings) to 24 s (225 k-points, spin-polarised, light settings) on 4 vCPUs (AMD EPYC), summing to 97 s.", "r²SCAN relaxation (9 atoms, 225 k-points, 5 steps): 34 s on 4 vCPUs (AMD EPYC).", "r²SCAN single point with band energies (9 atoms, 250 k-points, bands at 120 k-points): 18 s on 16 vCPUs (AMD EPYC).", "r²SCAN single point with density of states (9 atoms, 112 k-points, 896-point k-mesh for the density of states): 24 s on 4 vCPUs (AMD EPYC).", "r²SCAN+SOC single point with density of states (9 atoms, 112 k-points, 896-point k-mesh for the density of states): 29 s on 16 vCPUs (AMD EPYC).", "Together these used 24 vCPU-minutes."]}}